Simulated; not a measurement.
{"formula": "CaAgBi2", "space_group": "P4/mmm", "property": "optical response and colour of a metal", "method": {"name": "r²SCAN+rVV10", "program": "dft", "known_error": "In our tests on 21 metals, its reflectance near 633 nm missed the measured one by 4 percentage points in the median, but by 19 to 28 in copper, TiN and AuAl₂, and in an earlier test by 38 in VN."}, "notes": ["The spectrum is that of independent particles, without local fields or spin–orbit coupling. The free electrons' damping isn't calculated, but taken as 0.1 eV. The transitions between bands are smeared by 0.1 eV, and their lifetimes, which would smooth peaks and dips, are left out.", "A reflectance is a flat surface's at normal incidence, and the colour is that of its mirror reflection in daylight. They and ε are means over polarisations. The film is free-standing and has that mean ε, and the sunlight is AM1.5G. The sphere is far smaller than the wavelength, and a value for a range is a mean over photon energy.", "r²SCAN+rVV10 puts the filled d bands of Ag too high, so any transitions from them begin too low, in a true metal by some tenths of an eV.", "The lowest plasmon is taken as the first energy at which ε₁ rises through zero with an ε₂ under 2, or under 5 if that zero is sharp. The strongest peak of energy loss can lie far higher. Over 8 eV ε₁ often grazes zero, so the plasmon can be many eV wide, and another zero could have counted. Its energy hasn't been tested against measurement."], "caution": "The crystal's structure or ground state is in some doubt; see the notes after the results.", "structure": {"cell": {"a": 4.885, "c": 4.434}, "sites": [["Ca", "1a", 0, 0, 0], ["Ag", "1c", 0.5, 0.5, 0], ["Bi", "2e", 0, 0.5, 0.5]], "relaxed_in": "r²SCAN+rVV10", "starting_structure": "a calculated one from the Alexandria database"}, "values": {"unscreened_plasma_energy_of_free_electrons_eV": 7.47, "least_unscreened_plasma_energy_over_polarisations_eV": 5.33, "polarisation_of_plasmon_and_onset": "across c", "lowest_plasmon_eV": 11.67, "interband_onset_eV": null, "reflectance_percent": {"450 nm": 55, "550 nm": 62, "633 nm": 71, "650 nm": 71}, "permittivity_at_633_nm": {"ε1": -7.8, "ε2": 9.7}, "interband_ε2": {"0.5 eV": 22, "0.75 eV": 26, "1 eV": 17, "1.25 eV": 9.4, "1.5 eV": 7.6, "2 eV": 9.0, "3 eV": 8.0, "5 eV": 5.8}, "plasmonic_quality_−ε1/ε2_at_633_nm": 0.8, "colour_CIELAB": {"L*": 84, "a*": 3, "b*": 8, "C*": 9}, "sunlight_absorbed_by_an_opaque_piece_percent": 29, "daylight_through_a_10_nm_film_percent": 39, "width_of_hyperbolic_range_eV": 0.0, "absorption_of_a_small_sphere_in_water_um2_per_um3": {"400 to 700 nm": 23, "700 to 1350 nm": 4.7}, "mean_interband_ε2_from_800_to_2500_nm": 16}, "ground_state": {"method": "r²SCAN+rVV10", "program": "dft", "energy_above_hull_meV_per_atom": 106, "magnetic_order": "none"}, "notes_on_the_results": {"notes": ["The free electrons' plasma energy is 7.47 eV (8.3 across c and 5.3 along c). The plasmon is given for light polarised across c, where the crystal conducts best. With the transitions between bands, the lowest plasmon lies at 11.67 eV, where that polarisation's ε₁ rises through zero and ε₂, with the free electrons' part, is 0.74.", "Up to 8 eV, the mean ε₂ of the transitions between bands has a local peak of 9.4 at 2.4 eV. For light polarised across c, the ε₂ of the transitions between bands is already over 1 at 0.3 eV, the lowest energy that is looked at, so no onset is given. A clear window, in which it stays under 1 just above the plasmon, is looked for only where the plasmon lies under 5 eV.", "At 633 nm, by axis, ε is −15 + 6.2i across c and 6.5 + 17i along c. Depending on the polarisation, it reflects 83% across c and 46% along c, a contrast of 37 points.", "The absorption of a small sphere of it in water has no strong, clear peak between 0.5 and 5 eV, but rises to 86 μm² per μm³ by 5 eV. The sphere's plasmon needs ε₁ near −3.5 and a small ε₂.", "From 1.42 eV to 2.86 eV, ε₁ is negative for one polarisation and positive for another, and that is the widest of several such stretches. But to count as hyperbolic it has to be larger in size than ε₂ in both, and no such range is 0.05 eV wide. Within that stretch it comes nearest at 1.76 eV, where ε is −21 + 6.8i across c and 8.2 + 11i along c.", "The remaining notes are on the crystal's structure and ground state.", "Another structure of this formula, one from Alexandria in space group P4/nmm, lies 62 meV per atom below the crystal."]}, "run_times": {"this_property": ["r²SCAN+rVV10 single point with independent-particle optics (4 atoms, 588 k-points, 294-point k-mesh for the optics, 66 bands, k·p interpolation between the k-points): 51 s on 4 vCPUs (Intel Xeon)."]}}